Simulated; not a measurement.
{"formula": "Zr4Co3Si", "space_group": "Pm", "property": "plasma frequency and Fermi velocity", "method": {"name": "r²SCAN", "program": "The DFT code and BoltzTraP2 26.3.1", "known_error": "In our tests on 28 metals, its plasma frequencies missed the measured ones by 13% in the median and were mostly too high, most of all in the magnets Fe and FeSn, at 1.7 and 2.6 times the measured."}, "notes": ["BoltzTraP2 interpolated the bands from 413 irreducible k-points. The sums over the Fermi surface are at 300 K, without spin–orbit coupling. The plasma frequency is Drude's, unscreened. All electrons are taken to have one mean free path λ, which isn't calculated. Correlations that make electrons heavier are left out.", "These are the figures of the magnetic order that is given, and can change much with that order.", "The remaining notes are on the crystal's structure and ground state.", "r²SCAN puts the magnetic metals Cr, Fe and Co too low in energy beside many of their compounds, so one that has been made can seem unstable, most of all where that element is among its competing phases.", "r²SCAN can give a metal moments that are too large, or that the real one lacks, and can choose the wrong order."], "caution": "The crystal's structure or ground state is in some doubt; see the notes after the results.", "structure": {"cell": {"a": 5.359, "b": 4.039, "c": 6.235, "beta": 89.18}, "sites": [["Zr", "1a", 0, 0, 0], ["Zr", "1a", 0.2412, 0, 0.5267], ["Zr", "1b", 0.4942, 0.5, 0.1652], ["Zr", "1b", 0.7087, 0.5, 0.6749], ["Co", "1a", 0.517, 0, 0.8998], ["Co", "1a", 0.7362, 0, 0.3772], ["Co", "1b", 0.2083, 0.5, 0.791], ["Si", "1b", -0.0029, 0.5, 0.305]], "relaxed_in": "r²SCAN", "starting_structure": "a calculated one from the Open Quantum Materials Database"}, "values": {"plasma_frequency_eV": 2.05, "rms_fermi_velocity_1e5_m_per_s": 2.16, "resistivity_times_mean_free_path_1e-16_ohm_m2": 27.0, "lowest_plasma_frequency_eV": 1.88, "highest_plasma_frequency_eV": 2.26, "resistivity_times_mean_free_path_along_best_axis_1e-16_ohm_m2": 23.1, "resistivity_times_mean_free_path_along_worst_axis_1e-16_ohm_m2": 30.9, "spin_polarisation_of_current_percent": 2}, "ground_state": {"method": "r²SCAN", "program": "dft", "energy_above_hull_meV_per_atom": 136, "magnetic_order": "ferrimagnetic", "kind_of_order_is_decided_in_this_method": false}, "notes_on_the_results": {"notes": ["The plasma frequency is 2.26 eV at 2° from the normal to the bc plane, 1.98 at 2° from c and 1.88 along b, with a root mean square of 2.05.", "The resistivity times λ is 23.1 × 10⁻¹⁶ Ω m² at 6° from the normal to the bc plane, 28.3 at 6° from c and 30.9 along b, with a harmonic mean of 27.0.", "The mean plasma frequency is 1.46 eV for the majority spin and 1.43 eV for the minority spin, which add in squares. In these sums the two spins have 0.27 and 0.31 states per eV and atom, with root-mean-square velocities of 2.28 and 2.05 × 10⁵ m/s. With one relaxation time, the current's spin polarisation is 2%, in favour of the majority spin.", "The remaining notes are on the crystal's structure and ground state.", "The magnetic order is undecided, since the lowest states are too close to rank with confidence."]}, "run_times": {"this_property": ["r²SCAN single point with band energies, 3 runs (8 atoms, 648 k-points, spin-polarised): from 32 s (bands at 320 k-points) to 47 s (bands at 413 k-points) on 16 vCPUs (AMD EPYC), summing to 2.0 min.", "BoltzTraP2, band interpolation and Boltzmann transport, 2 runs (8 atoms, 9 bands): 5 s (155 irreducible k-points) and 5 s (413 irreducible k-points) on 4 vCPUs (AMD EPYC).", "Together these used 33 vCPU-minutes."]}}